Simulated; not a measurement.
{"formula": "CsF4", "space_group": "P2_1/c", "property": "band gap", "method": {"name": "HSE06, without phonons or spin–orbit coupling, but for the values that name the coupling", "program": "dft"}, "notes": ["HSE06's band edges were sought on its k-mesh, at points where the ground state's bands lie at or near their edges, and where its own levels pointed to a narrower gap. So a place that symmetry doesn't fix is usually taken from those bands, and is only rough.", "Coordinates of k are in the reciprocal axes of the conventional cell.", "The remaining notes are on the crystal's structure and ground state.", "DFT overbinds the F₃⁻ ion. In our test of the free ion, F⁻ and F₂ bind by 1.03 eV in CCSD(T), but by 1.76 in r²SCAN and 1.24 in HSE06. So a crystal that holds it can seem more stable than it is, by about that difference for each ion. In our tests on three salts of Br₃⁻ and I₃⁻, which are measured from the solid halogens, r²SCAN and HSE06 differed by under 0.1 eV, against 0.6 to 0.7 for those of F₃⁻."], "caution": "The crystal's structure or ground state is in some doubt; see the notes after the results.", "values": {"band_gap_eV": 4.12, "gap_type": "direct", "valence_top_at": "near k = (0.5, 0.44, 0)", "conduction_bottom_at": "near k = (0.5, 0.44, 0)", "least_direct_gap_eV": 4.12, "band_gap_with_spin_orbit_eV": 4.12}, "structure": {"cell": {"a": 8.194, "b": 5.886, "c": 9.098, "beta": 111.79}, "sites": [["Cs", "4e", 0.2565, 0.1497, 0.2821], ["F", "4e", 0.04, 0.6087, -0.009], ["F", "4e", 0.1359, 0.5552, 0.4389], ["F", "4e", 0.32, 0.6553, 0.4092], ["F", "4e", 0.502, 0.2471, 0.6231]], "relaxed_in": "r²SCAN", "starting_structure": "a calculated one from the Open Quantum Materials Database"}, "ground_state": {"method": "r²SCAN", "program": "dft", "energy_above_hull_meV_per_atom": 18, "band_gap_eV": 2.67, "magnetic_order": "none"}, "notes_on_the_results": {"notes": ["The valence bands are as high at the zone-boundary point k = (0.5, 0, 0), to within 0.01 eV.", "Spin–orbit coupling doesn't change the gap in r²SCAN on this structure, and so is taken not to change HSE06's.", "The remaining notes are on the crystal's structure and ground state.", "The crystal's relaxation moved far from the starting structure."], "on_the_method": {"known_error": "In our tests on ten ionic halides to which it gave 4 to 6 eV, HSE06 was 1.1 to 2.6 eV narrower than the measured band gap."}}, "run_times": {"this_property": ["HSE06 single point with band energies (20 atoms, 24 k-points, bands at 7 k-points): 19 s on 16 vCPUs (AMD EPYC).", "r²SCAN+SOC single point with band energies (20 atoms, 24 k-points, with a search for the band edges over many further k-points): 30 s on 16 vCPUs (Intel Xeon).", "Together these used 13 vCPU-minutes.", "Of these, the runs added for a study of the band edges with spin–orbit coupling (methods run: r²SCAN+SOC) used 8.0 vCPU-minutes.", "A calculation may also rest on runs that weren't added for it."]}}